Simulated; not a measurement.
{"formula": "WCo6Al5", "space_group": "Cmmm", "property": "orbital make-up of the electronic states", "method": {"name": "r²SCAN, with Löwdin's projections of the states", "program": "our DFT code", "known_error": "In our tests on 61 crystals, our DFT code and VASP agreed within 0.05 eV on a centre and 1 point on a share nine times in ten, but another choice of orbitals often changes a share by 10 to 60% of itself, and typically moves a centre by 0.1 eV, or by 0.3 for an early metal's d and 0.7 for a metal's p."}, "notes": ["Our DFT code projects the states on free atoms' orbitals, made orthogonal by Löwdin's method, and our own script averages over energy, so counts and shares are approximate.", "A shell's centre is the mean energy of the middle 80% of its filled states, over all its element's atoms, and its marks are the means around their 10% and 90% points. Its count includes its share of the bonds, so a formally empty shell has one too.", "Energies are from the Fermi level, and states are counted down to −12 eV, or −17 for W 5d and Al 3p. A shell may have gaps between its marks, so its centre is a mean and needn't be a level. Weight in a distant band can pull a mark far out, and the centre too.", "Densities of states are of both spins, and are converged to about 5%, except beside narrow peaks and in dips. Those at the Fermi level are averaged over about 0.1 eV, so beside a steep edge they take in its tail.", "The rest of the states lies in shells that aren't named, such as most elements' outer s, or in no orbital, as between the atoms. Most metals' empty p shells aren't projected on, so their neighbours' counts and shares take in part of that weight.", "These states are calculated without spin–orbit coupling, which would split W 5d.", "The remaining notes are on the crystal's structure and ground state.", "r²SCAN puts the magnetic metals Cr, Fe and Co too low in energy beside many of their compounds, so one that has been made can seem unstable, most of all where that element is among its competing phases.", "r²SCAN can give a metal moments that are too large, or that the real one lacks, and can choose the wrong order."], "caution": "The crystal's structure or ground state is in some doubt; see the notes after the results.", "values": {"filled_shells": {"W 5d": {"electrons_per_atom": 5.0, "centre_eV": -3.67, "lower_mark_eV": -5.9, "upper_mark_eV": -1.3}, "Co 3d": {"electrons_per_atom": 8.0, "centre_eV": -2.17, "lower_mark_eV": -4.2, "upper_mark_eV": -0.9}, "Al 3p": {"electrons_per_atom": 2.4, "centre_eV": -4.22, "lower_mark_eV": -8.0, "upper_mark_eV": -1.3}}, "states_at_the_fermi_level_per_eV_per_atom": 0.34, "mean_states_per_eV_per_atom_in_ranges_from_the_fermi_level": {"−1.5 to 0 eV": 0.98, "−0.3 to 0 eV": 0.47, "0 to 0.3 eV": 0.28, "0 to 1.5 eV": 0.49}, "shares_at_the_fermi_level_percent": {"Co 3d": 58, "Al 3p": 19, "W 5d": 12, "the rest": 12}, "states_at_the_fermi_level_per_eV_per_atom_of_its_element": {"W 5d": 0.47, "Co 3d": 0.39, "Al 3p": 0.15}}, "structure": {"cell": {"a": 4.093, "b": 12.268, "c": 5.687}, "sites": [["W", "2a", 0, 0, 0], ["Co", "4l", 0, 0.5, 0.244], ["Co", "8n", 0, 0.1658, 0.2489], ["Al", "2d", 0, 0, 0.5], ["Al", "4i", 0, 0.3306, 0], ["Al", "4j", 0, 0.3334, 0.5]], "relaxed_in": "r²SCAN", "starting_structure": "a calculated one from the Alexandria database"}, "ground_state": {"method": "r²SCAN", "program": "our DFT code", "energy_above_hull_meV_per_atom": 25, "magnetic_order": "antiferromagnetic", "kind_of_order_is_decided_in_this_method": false}, "notes_on_the_results": {"notes": ["Within 1.5 eV of the Fermi level the density of states, per eV and atom and averaged over about 0.1 eV, is highest (2.05) at the lower end of that range. Within 1.5 eV of the Fermi level it is lowest (0.19) at +0.60 eV.", "The remaining notes are on the crystal's structure and ground state.", "The magnetic order is undecided, since the lowest states are too close to rank with confidence."]}, "run_times": {"this_property": ["Our DFT code, r²SCAN single point with density of states (24 atoms, 243 k-points, 1,734-point k-mesh for the density of states, spin-polarised): 2.3 min on 16 vCPUs (AMD EPYC)."]}}